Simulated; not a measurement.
{"step": "RhO(acac)* → Rh(acac)* + O*", "abbreviations": {"acac": "acetylacetonate, C5H7O2"}, "face": "Rh(100)", "about": "Part of a network of reactions for the thermal atomic layer deposition of Rh on itself. The slab was cut from the crystal at rev-vdW-DF2's lattice (a = 3.811 Å), and is 7.6 Å thick, with its lowest 60% of atoms held. In rev-vdW-DF2 its surface energy is 14% above that of the lowest face that was tried, (111). In rev-vdW-DF2's tests of this slab with Cl, CO and an adatom, a finer k-mesh than the energies' moved an energy of adsorption by up to 0.01 eV (0.6%), a wider cell (where the site was the same) by 0.007 eV (0.4%), and more held layers by 0.02 eV (1.1%), where the percentages are of those energies' mean size.", "method": "Plane-wave PAW DFT in our DFT code. rev-vdW-DF2 made the structures and vibrations, from starts that learned potentials proposed, and r²SCAN+rVV10, optB88-vdW and RPBE are single points on those structures. optB88-vdW is close kin to rev-vdW-DF2, so their agreement shows little, and RPBE has no dispersion, so it binds large fragments too weakly. A star marks what is adsorbed. Each fragment is alone in its cell on a clean face, where a film that grows is crowded and rough. Energies are electronic, with no zero-point energy unless they say so. The slab is Rh80, with its lowest 48 atoms held, in a cell of 1.16 nm² by 25 Å, with a dipole correction. Its k-mesh is 2×2 shifted for structures and 3×3 for energies, which are extrapolated from a Gaussian smearing of 0.2 eV. Each energy had a search for lower electronic states. rev-vdW-DF2's also tested for a magnet, and the other methods have spin only where it found one. Wavenumbers are with the slab held still, so by the reduced mass the stretch of a bond to one of its atoms is too low, by up to about half where that atom is much the lighter. Reactants and products are each at their lowest found, and apart, from runs that aren't among those timed here. Atoms count as bonded within 1.22 times the sum of their covalent radii plus 0.1 Å, and hollows of different stacking aren't told apart.", "search": "The learned potential PET-MAD began 18 scans and 40 guesses with the bonds half made, and refined the lowest, which it also tried at 24 other places. Another learned potential climbed from 32 copies of the lowest tops. DFT tried 4 of the lowest paths, and a lower one may exist. Moves between sites and conformers are taken to be faster than the step. One calculator jumped between all these structures, which is the likely cause of any warning on its trajectory's energy.", "known_errors": ["Against 15 barriers of small molecules on Ru, Rh, Ir and NiAl, derived from measurements (three are those of functionals that match molecular beams, one of them RPBE), the mean absolute error was 0.41 eV (46% of the mean size) in rev-vdW-DF2, 0.50 (55%) in r²SCAN+rVV10, 0.35 (39%) in optB88-vdW and 0.16 (18%) in RPBE. On average rev-vdW-DF2 put the 7 from the gas 0.56 eV (77%) too low, the 5 splittings on the surface 0.29 eV (31%) too low and the 3 recombinations 0.28 eV (22%) too high. In rev-vdW-DF2, 29 differences between them of over 0.2 eV (0.87 on average) were 58% off, and 86% had the right sign. So rev-vdW-DF2 missed our pass mark (0.2 eV and 25%, with differences under 50% off and 85% right in sign). RPBE met it. Trends between faces are barely tested. No measured case had a halogen, a precursor or a large ligand, or was on Mo or a silicide.", "In all 26 whole reactions that were checked against tabulated enthalpies (of metal halides, carbonyls and RuO₄), all four methods put the way from the gaseous precursor to the film too far uphill, by a mean 1.6 to 1.9 eV a molecule (47% to 57% of the mean size). Their spread doesn't show this error, and how it's shared among the steps is unknown.", "A random 162 steps were searched again on PET-MAD alone, about three times as hard and from another seed. In rev-vdW-DF2 its top was over 0.1 eV lower (about 14% of a typical barrier) in 24, and that much higher in 11. Only 10 of the lower ones were converged saddles that lead to the products, and those were at most 0.5 eV lower.", "As a test of the program alone, VASP made r²SCAN+rVV10 single points on the same structures for 1099 steps of smaller fragments without spin. Its barriers differed from our DFT code's by a mean 0.004 eV (0.6% of their mean size), and by at most 0.03."], "outcome": "The top is a saddle that was converged on DFT's forces, with a negative curvature along its mode. DFT relaxations from its two sides gave the structures before and after it. Those could stop at 0.05 eV/Å, so either may be a shelf and no true minimum.", "top_above_the_reactants_eV": {"rev-vdW-DF2": 0.56, "r²SCAN+rVV10": 0.54, "optB88-vdW": 0.6, "RPBE": 0.64, "range": "0.10 eV, 17% of their mean size (0.06 eV without RPBE)"}, "reaction_energy_eV": {"rev-vdW-DF2": 0.1, "r²SCAN+rVV10": 0.09, "optB88-vdW": 0.14, "RPBE": 0.12, "range": "0.05 eV, 44% of their mean size (0.05 eV without RPBE)", "signs": "agree"}, "rates": {"about": "By transition-state theory, at kT/h over the highest in free energy of the top and the two sides, with no tunnelling, diffusion or count of equivalent paths. Where two fragments meet, a constant is per site, and is to be multiplied by both coverages. The adsorbate's atoms vibrate harmonically on a rigid slab, with imaginary modes and those under 50 cm⁻¹ raised to that, which understates the entropy of what is loosely bound.", "°C": [200, 300, 400], "forward": {"rev-vdW-DF2_zero_point_change_to_the_top_eV": -0.05, "rev-vdW-DF2_prefactor_over_the_top_at_300_°C_per_s": "6.5e+12", "log10_rate_constant_per_s": {"rev-vdW-DF2": [7.4, 8.4, 9.1], "r²SCAN+rVV10": [7.6, 8.5, 9.2], "optB88-vdW": [6.9, 8.0, 8.7], "RPBE": [6.5, 7.7, 8.5], "range": [1.1, 0.8, 0.7], "range_without_RPBE": [0.7, 0.5, 0.5]}}, "backward": {"rev-vdW-DF2_zero_point_change_to_the_top_eV": 0.01, "rev-vdW-DF2_prefactor_over_the_top_at_300_°C_per_s": "1.8e+12", "log10_rate_constant_per_s": {"rev-vdW-DF2": [7.3, 8.2, 8.8], "r²SCAN+rVV10": [7.4, 8.2, 8.8], "optB88-vdW": [7.2, 8.1, 8.7], "RPBE": [6.6, 7.6, 8.3], "range": [0.8, 0.6, 0.5], "range_without_RPBE": [0.2, 0.1, 0.1]}}}, "in_rev-vdW-DF2": {"apart": {"RhO(acac)*": "Rh to 4 Rh; C to 1 Rh (×2); O to 2 Rh (×2)", "Rh(acac)*": "Rh to 4 Rh; C to 1 Rh (×3); O to 1 Rh", "O*": "O to 4 Rh"}, "along_the_path": {"before": {"eV_against_the_top_on_the_structures_mesh": -0.3, "parting_Rh1–O16_Å": 1.95, "bonded": "Rh to 4 Rh; C to 1 Rh (×3); O to 2 Rh (×2)"}, "top": {"eV_against_the_top_on_the_structures_mesh": 0.0, "parting_Rh1–O16_Å": 2.48, "bonded": "Rh to 4 Rh; C to 1 Rh (×3); O to 2 Rh; O to 3 Rh"}, "after": {"eV_against_the_top_on_the_structures_mesh": -0.07, "parting_Rh1–O16_Å": 3.05, "bonded": "Rh to 4 Rh; C to 1 Rh (×3); O to 2 Rh; O to 3 Rh"}}, "at_the_top": {"bonds_to_the_slab_Å": {"Rh1–Rh(s)": [2.49, 2.55, 2.55, 2.56], "C6–Rh(s)": [2.22], "C8–Rh(s)": [2.12], "C10–Rh(s)": [2.21], "O15–Rh(s)": [2.11, 2.21], "O16–Rh(s)": [2.02, 2.12, 2.21]}, "own_bonds_Å": {"C2–C6": 1.52, "Rh1–O7": 1.93, "C6–O7": 1.36, "C6–C8": 1.5, "C8–C10": 1.47, "C10–C11": 1.51, "C10–O15": 1.33}, "bader_charge_e": -1.16, "bader_charges_e": {"Rh1": 0.4, "C2": 0.01, "C6": 0.52, "O7": -0.95, "C8": -0.1, "C10": 0.57, "C11": 0.03, "O15": -1.0, "O16": -0.82}, "work_function_eV": {"clean": 5.37, "with_it": 4.79}, "d_band_centre_of_the_bonded_atoms_when_clean_eV": -1.69, "largest_move_of_a_slab_atom_Å": 0.22, "wavenumbers_cm-1": "135i 79 101 111 139 165 166 180 189 206 217 221 255 267 322 339 375 415 445 471 550 597 621 780 838 867 933 976 981 984 1077 1140 1170 1263 1324 1326 1343 1390 1411 1415 1418 2877 2916 2942 2944 2976 2995 3033", "structure_Å": "Rh1 0.00 0.00 1.72; C2 -2.23 2.82 2.80; H3 -2.99 3.44 2.30; H4 -1.24 3.28 2.67; H5 -2.45 2.80 3.89; C6 -2.24 1.39 2.28; O7 -1.36 0.60 2.95; C8 -3.60 0.83 2.03; H9 -4.40 1.39 2.55; C10 -3.83 -0.63 2.10; C11 -4.85 -1.14 3.09; H12 -5.78 -0.56 3.02; H13 -4.44 -1.02 4.11; H14 -5.06 -2.20 2.91; O15 -2.91 -1.51 1.72; O16 2.40 -0.21 1.13; Rh(s) -1.50 1.38 0.18; Rh(s) -1.38 -1.44 0.13; Rh(s) 1.35 1.29 0.08; Rh(s) 1.27 -1.50 0.08; Rh(s) -4.12 1.28 0.03; Rh(s) -4.24 -1.43 0.08; Rh(s) 3.91 -1.38 0.02"}}, "run_times": ["a search for a fragment's poses with the learned potential PET-MAD (96 atoms): 2,401 s on 16 vCPUs (Intel Xeon).", "a search for a step's saddles with the learned potential PET-MAD (96 atoms): 744 s on 16 vCPUs (AMD EPYC).", "rev-vdW-DF2 search for a saddle and its ends in our DFT code, with the learned potential PET-MAD choosing the steps, 2 runs (96 atoms): 1,071 to 1,624 s each on 16 vCPUs (Intel Xeon).", "rev-vdW-DF2 relaxation of a slab in our DFT code (80 atoms): 67 s on 16 vCPUs (Intel Xeon).", "rev-vdW-DF2 single point on a slab in our DFT code, with a search for lower electronic states, 3 runs (80 to 96 atoms): 36 to 509 s each on 16 vCPUs (AMD EPYC).", "r²SCAN+rVV10 single point on a slab in our DFT code, with a search for lower electronic states, 2 runs (80 to 96 atoms): 157 to 217 s each on 16 vCPUs (AMD EPYC).", "optB88-vdW single point on a slab in our DFT code, with a search for lower electronic states, 2 runs (80 to 96 atoms): 94 to 129 s each on 16 vCPUs (AMD EPYC, Intel Xeon).", "RPBE single point on a slab in our DFT code, with a search for lower electronic states, 2 runs (80 to 96 atoms): 153 to 228 s each on 16 vCPUs (Intel Xeon).", "searches for saddles and their ends with a learned potential, and not DFT (96 atoms): 33 s on one shared H100.", "rev-vdW-DF2 force constants of an adsorbate by finite differences in our DFT code, 3 runs (96 atoms): 568 to 828 s each on 16 vCPUs (AMD EPYC)."]}